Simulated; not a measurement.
{"formula": "Sr", "space_group": "R-3m", "property": "optical response and colour of a metal", "method": {"name": "r²SCAN", "program": "dft", "known_error": "In our tests on 21 metals, its reflectance near 633 nm missed the measured one by 4 percentage points in the median, but by 19 to 28 in copper, TiN and AuAl₂, and in an earlier test by 38 in VN."}, "notes": ["The spectrum is that of independent particles, without local fields or spin–orbit coupling. The free electrons' damping isn't calculated, but taken as 0.1 eV. The transitions between bands are smeared by 0.1 eV, and their lifetimes, which would smooth peaks and dips, are left out.", "A reflectance is a flat surface's at normal incidence, and the colour is that of its mirror reflection in daylight. They and ε are means over polarisations. The film is free-standing and has that mean ε, and the sunlight is AM1.5G. The sphere is far smaller than the wavelength, and a value for a range is a mean over photon energy.", "These are the figures of the magnetic order that is given, and can change much with that order. The plasma energy and colour can be far off if the moments are false.", "The lowest plasmon is taken as the first energy at which ε₁ rises through zero with an ε₂ under 2, or under 5 if that zero is sharp. The strongest peak of energy loss can lie far higher."], "caution": "The crystal's structure or ground state is in some doubt; see the notes after the results.", "values": {"unscreened_plasma_energy_of_free_electrons_eV": 2.0, "least_unscreened_plasma_energy_over_polarisations_eV": 1.89, "polarisation_of_plasmon_and_onset": "along c", "lowest_plasmon_eV": 4.46, "interband_onset_eV": null, "width_of_clear_window_above_plasmon_eV": 0.8, "reflectance_percent": {"450 nm": 62, "550 nm": 61, "633 nm": 62, "650 nm": 61}, "permittivity_at_633_nm": {"ε1": -7.2, "ε2": 9.0}, "interband_ε2": {"0.5 eV": 34, "0.75 eV": 36, "1 eV": 21, "1.25 eV": 19, "1.5 eV": 15, "2 eV": 8.2, "3 eV": 2.0, "5 eV": 1.4}, "plasmonic_quality_−ε1/ε2_at_633_nm": 0.8, "colour_CIELAB": {"L*": 83, "a*": 1, "b*": 0, "C*": 1}, "sunlight_absorbed_by_an_opaque_piece_percent": 40, "daylight_through_a_10_nm_film_percent": 51, "width_of_hyperbolic_range_eV": 0.0, "absorption_of_a_small_sphere_in_water_um2_per_um3": {"400 to 700 nm": 65, "700 to 1350 nm": 9.0}, "mean_interband_ε2_from_800_to_2500_nm": 24}, "structure": {"cell": {"a": 4.308, "c": 31.695}, "sites": [["Sr", "3a", 0, 0, 0], ["Sr", "6c", 0, 0, 0.2217]], "relaxed_in": "r²SCAN", "starting_structure": "a calculated one from the Alexandria database"}, "ground_state": {"method": "r²SCAN", "program": "dft", "energy_above_hull_meV_per_atom": 0, "magnetic_order": "ferromagnetic", "kind_of_order_is_decided_in_this_method": false}, "notes_on_the_results": {"notes": ["The free electrons' plasma energy is 2.00 eV (1.9 across c and 2.2 along c). The plasmon is given for light polarised along c, where the crystal conducts best. With the transitions between bands, the lowest plasmon lies at 4.46 eV, where that polarisation's ε₁ rises through zero and ε₂, with the free electrons' part, is 0.81. By axis, the lowest plasmons are: 4.35 eV (a zero at 0.41 eV is too damped) across c and 4.46 eV along c.", "Up to 8 eV, the mean ε₂ of the transitions between bands has a local peak of 2.1 at 6.1 eV. For light polarised along c, the ε₂ of the transitions between bands is already over 1 at 0.3 eV, the lowest energy that is looked at, so no onset is given. But it falls under 1 higher up. Counting only energies below 5 eV, it stays there longest from 3.85 eV, and that stretch ends at 5.26 eV. It stays under 1 from the plasmon up to 5.26 eV, which is a clear window of 0.80 eV.", "At 633 nm, depending on the polarisation, it reflects 63% across c and 60% along c, a contrast of 3 points.", "Between 0.5 and 5 eV, a small sphere of it in water absorbs with its most prominent peak at 3.00 eV, where its cross-section for each volume is 140 μm² per μm³ and ε is −3.4 + 2.0i for the polarisation that absorbs most. The sphere's plasmon needs ε₁ near −3.5 and a small ε₂.", "From 0.41 eV to 0.78 eV, ε₁ is negative for one polarisation and positive for another, and that is the widest of several such stretches. But to count as hyperbolic it has to be larger in size than ε₂ in both, and no such range is 0.05 eV wide. Within that stretch it comes nearest at 0.70 eV, where ε is 5.1 + 36i across c and −5.8 + 41i along c.", "The remaining notes are on the crystal's structure and ground state.", "The magnetic order is undecided, since no order with opposed spins was tried. DFT often gives a metal weak moments that the real one lacks, so this one's may not be real."]}, "run_times": {"this_property": ["r²SCAN single point with independent-particle optics (3 atoms, 1,600 k-points, 75 bands, k·p interpolation between the k-points, spin-polarised): 40 s on 16 vCPUs (AMD EPYC)."]}}